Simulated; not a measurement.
{"formula": "ZrPd12Cu6", "space_group": "R-3", "property": "Bader charges", "method": {"name": "r²SCAN, with Bader's analysis of the density", "program": "our DFT code", "known_error": "In our tests on over 100 crystals, our DFT code's and VASP's mean charges of an element differed by 0.01 e in the median, and by about 0.3 e at most, in perchlorates, where our DFT code's match a calculation with all the electrons."}, "notes": ["A Bader charge is not an oxidation state: in a salt it's usually smaller, and in an alloy it also counts how the atoms share the space.", "Our own script averages the atoms' charges, and gives any maximum of the density on a bond between two like atoms of a non-metal or metalloid to those atoms.", "Electrons between the atoms, as in an electride, count as an atom's unless the density has a maximum there."], "values": {"mean_charges_e": {"Zr": 1.83, "Pd": -0.28, "Cu": 0.25}, "mean_basin_volumes_Å3": {"Zr": 11.9, "Pd": 15.8, "Cu": 11.6}}, "structure": {"cell": {"a": 11.816, "c": 6.711}, "sites": [["Zr", "3a", 0, 0, 0], ["Pd", "18f", 0.0119, 0.1409, 0.6638], ["Pd", "18f", 0.0648, 0.5602, 0.672], ["Cu", "18f", 0.0342, 0.28, 0.3252]], "relaxed_in": "r²SCAN", "starting_structure": "a calculated one from the Alexandria database"}, "ground_state": {"method": "r²SCAN", "program": "our DFT code", "energy_above_hull_meV_per_atom": 41, "magnetic_order": "none"}, "run_times": {"this_property": ["Our DFT code, r²SCAN single point with Bader charges (19 atoms, 392 k-points): 43 s on 16 vCPUs (Intel Xeon)."]}}